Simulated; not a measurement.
{"formula": "C6H7NO3", "space_group": "P2_1/m", "property": "spin–orbit splittings at the band edges", "method": {"name": "r²SCAN with spin–orbit coupling", "program": "dft", "known_error": "In our tests on 11 semiconductors with no atom heavier than tellurium, r²SCAN's split-off energies were typically 5% under the measured ones (in Carrier and Wei, arXiv:cond-mat/0403409), while its gaps are usually too narrow, and its spin splittings have had only one test against measurement (Sakano et al., arXiv:1205.3005)."}, "notes": ["The bands, and so the gap, were made self-consistent with spin–orbit coupling, with no atom moved.", "The crystal has an inversion, which with time reversal keeps every level twofold, so no band's spins are split.", "Coordinates of k are in the reciprocal axes of the conventional cell.", "The remaining notes are on the crystal's structure and ground state.", "In a crystal of molecules, the gap in r²SCAN+rVV10 was typically 35 to 45% narrower than by G₀W₀ in our tests."], "values": {"r²SCAN_gap_without_the_coupling_eV": 3.4, "r²SCAN_gap_with_the_coupling_eV": 3.4, "valence_top_at": "zone-boundary point k = (0.5, 0, 0)", "conduction_bottom_at": "zone-boundary point k = (0, 0, 0.5)", "valence_spin_splitting_meV": 0, "valence_spin_splitting_coefficient_α_eV_Å": 0, "conduction_spin_splitting_meV": 0, "conduction_spin_splitting_coefficient_α_eV_Å": 0}, "structure": {"cell": {"a": 5.76, "b": 6.021, "c": 8.725, "beta": 92.22}, "sites": [["C", "2e", 0.0572, 0.25, 0.254], ["C", "2e", 0.1182, 0.25, 0.0924], ["C", "2e", 0.2747, 0.25, 0.8682], ["C", "2e", 0.3294, 0.25, 0.0281], ["C", "2e", 0.435, 0.25, 0.7392], ["C", "2e", 0.763, 0.25, 0.4314], ["H", "2e", 0.3362, 0.25, 0.6303], ["H", "2e", 0.4989, 0.25, 0.0852], ["H", "2e", 0.5749, 0.25, 0.4248], ["H", "4f", 0.17, 0.6019, 0.5105], ["H", "4f", 0.452, 0.6042, 0.2551], ["O", "2e", 0.2042, 0.25, 0.3578], ["O", "2e", 0.8299, 0.25, 0.273], ["O", "2e", 0.947, 0.25, 0.9832], ["N", "2e", 0.0483, 0.25, 0.8402]], "relaxed_in": "r²SCAN+rVV10", "starting_structure": "a measured one from the Crystallography Open Database"}, "ground_state": {"method": "r²SCAN+rVV10", "program": "dft", "energy_above_hull_meV_per_atom": 318, "magnetic_order": "none"}, "notes_on_the_results": {"notes": ["Without the coupling, neither edge is a threefold level that lies clear of the other bands, so no split-off energy is given.", "The remaining notes are on the crystal's structure and ground state.", "Its volume ends 7% smaller than in the measured structure from which it began. The calculation leaves out thermal and zero-point expansion."]}, "run_times": {"this_property": ["r²SCAN single point (34 atoms, 36 k-points): 10 s on 4 vCPUs (AMD EPYC).", "r²SCAN single point (34 atoms, 126 k-points): 8 s on 16 vCPUs (AMD EPYC).", "r²SCAN single point with band energies, 3 runs (34 atoms, 36 k-points): from 6 s (bands at 30 k-points) to 11 s (bands at 98 k-points) on 16 vCPUs (AMD EPYC), summing to 24 s.", "r²SCAN+SOC single point with band energies (34 atoms, 36 k-points, with a search for the band edges over many further k-points): 13 s on 16 vCPUs (AMD EPYC).", "Together these used 13 vCPU-minutes."]}}